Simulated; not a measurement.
{"formula": "LaAg4In", "space_group": "F-43m", "property": "band gap under pressure", "method": {"name": "r²SCAN, from cells of slightly less and more volume with the shape and atoms relaxed, at 0 K", "program": "dft", "known_error": "In our tests of r²SCAN on nine mostly stiff crystals without moments, the gap's dE/d ln V was on average 1.0 eV from the measured one and its dE/dP 7 meV per GPa, though a soft crystal's error per GPa can be many times that."}, "notes": ["The remaining notes are on the crystal's structure and ground state.", "In an intermetallic compound, boride, carbide or silicide of a transition metal, the gap in r²SCAN can be too wide as well as too narrow."], "caution": "Some of these results are doubtful; see the notes after them.", "values": {"gap_slope_with_pressure_meV_per_GPa": -7.6, "gap_slope_with_log_volume_eV": 0.63, "least_direct_gap_slope_with_log_volume_eV": -1.52, "hydrostatic_bulk_modulus_GPa": 82.7}, "structure": {"cell": {"a": 7.979}, "sites": [["La", "4a", 0, 0, 0], ["Ag", "16e", 0.6245, 0.6245, 0.6245], ["In", "4c", 0.25, 0.25, 0.25]], "relaxed_in": "r²SCAN", "starting_structure": "a calculated one from the Alexandria database"}, "ground_state": {"method": "r²SCAN", "program": "dft", "energy_above_hull_meV_per_atom": 0, "band_gap_eV": 0.28, "magnetic_order": "none"}, "notes_on_the_results": {"notes": ["With 1% less and more volume (steps of 0.01 in ln V), and the shape and atoms relaxed, the pressure changes by +0.85 and −0.81 GPa, which is a bulk modulus of 82.7 GPa.", "The r²SCAN gap changes by −6 meV when squeezed and by +6 meV when stretched, so dE/d ln V is 0.63 eV and dE/dP is −7.6 meV per GPa.", "The least direct gap changes by +15 meV when squeezed and by −15 meV when stretched, so its dE/d ln V is −1.52 eV and its dE/dP is 18.3 meV per GPa.", "A slope of under 1 eV in the volume is within the method's error, so even its sign is unsure."]}, "run_times": {"this_property": ["r²SCAN relaxation in a fixed cell, 3 runs (6 atoms, 7×7×7 k-mesh, 3 steps): 11 to 15 s each on 4 vCPUs (AMD EPYC), summing to 40 s.", "r²SCAN single point with band energies, 3 runs (6 atoms, 6×6×6 k-mesh, bands at 48 k-points): 11 to 12 s each on 4 vCPUs (AMD EPYC), summing to 34 s.", "Together these used 4.9 vCPU-minutes."]}}